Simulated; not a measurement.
{"fragment": "Si2Cl6", "formula": "Si2Cl6", "covered_by": "(EtCp)*, 3 in the cell, or 1.9 a nm²", "abbreviations": {"EtCp": "ethylcyclopentadienyl, C7H9"}, "face": "NiSi(111)", "about": "Part of a network of reactions for the thermal atomic layer deposition of NiSi on itself. The slab was cut from the crystal at rev-vdW-DF2's lattice (a = 5.156, b = 3.364, c = 5.600 Å), and is 8.2 Å thick, with its lowest 57% of atoms held and Ni and Si outermost. In rev-vdW-DF2 it had the lowest surface energy, by only 1 to 3%, of 39 endings of 9 low-index faces that aren't polar, each in its smallest cell, at chemical potentials midway between those of the film's equilibria with its two neighbouring solids. In rev-vdW-DF2's tests of this slab with Cl, CO and an adatom, a finer k-mesh than the energies' moved an energy of adsorption by up to 0.01 eV (0.8%), a wider cell (where the site was the same) by 0.009 eV (0.7%), and more held layers by 0.03 eV (2.3%), where the percentages are of those energies' mean size.", "method": "Plane-wave PAW DFT in our DFT code. rev-vdW-DF2 made the structures and vibrations, from starts that learned potentials proposed, and r²SCAN+rVV10, optB88-vdW and RPBE are single points on those structures. optB88-vdW is close kin to rev-vdW-DF2, so their agreement shows little. RPBE has no dispersion, so it binds large fragments too weakly, to the slab and to each other. A star marks what is adsorbed. Energies are electronic, with no zero-point energy unless they say so. PET-MAD ran with D3 dispersion. The slab is Ni56Si64, with its lowest 68 atoms held, in a cell of 1.54 nm² by 27.5 Å, with a dipole correction. Its k-mesh is 2×2 shifted for structures and 3×3 shifted for energies, which are extrapolated from a Gaussian smearing of 0.2 eV. Each energy had a search for lower electronic states. rev-vdW-DF2's also tested for a magnet, and the other methods have spin only where it found one. In a bond or a structure the slab's atoms are marked (s) and the layer's (l), and z is from the slab's highest atom under the layer alone. Atoms count as bonded within 1.22 times the sum of their covalent radii plus 0.1 Å, and hollows of different stacking aren't told apart. Wavenumbers are with the slab held still, so by the reduced mass the stretch of a bond to one of its atoms is too low, by up to about half where that atom is much the lighter. The layer is held still too, so the stretch of a heavy atom's bond to one of its light atoms can be several times too low. The layer's copies are spectators, and whatever the equation names is added to them. Every structure has that same count, which stay whole on the slab but are arranged anew, and its energy is taken against the layer alone, as its own search arranged it, which needn't be the lowest way. What is added can squeeze the spectators into the rest of a small cell, which can cost more than on a wide face at this coverage. Only a metal atom that is added, bare or in a complex, may bond to spectators, and not if one of its ligands is their like. Any other bond to one counts as another species, and so as another step. Whether such a layer would form, or last at a process's temperature, isn't tested here.", "the_layer_alone_in_rev-vdW-DF2": {"copies_by_their_bonds": {"C to 1 Si (×3)": 3}}, "known_errors": ["Against 9 binding energies of H, O and small molecules on Ru, Rh and Ir, derived from measurements, the mean absolute error was 0.33 eV (29% of the mean size) in rev-vdW-DF2, 0.49 (43%) in r²SCAN+rVV10, 0.33 (29%) in optB88-vdW and 0.29 (25%) in RPBE. In rev-vdW-DF2, all of them were too strong. RPBE's error is mostly that of NH₃ and two alkanes, which it binds too weakly or not at all. In rev-vdW-DF2, 7 differences between them of over 0.2 eV (0.61 on average) were 25% off, and 100% had the right sign. So rev-vdW-DF2 missed our pass mark (0.2 eV and 25%, with differences under 50% off and 85% right in sign). Trends between faces are barely tested. No measured case had a halogen, a precursor or a large ligand, or was on Mo or a compound.", "That check is of clean faces. Among spectators only two values were checked, water's binding among O on Ru and CO's barrier to burning among O on Rh (with 0.44 of a layer, against the measured 0.5), and the mean absolute error was 0.18 eV (20% of the mean size) in rev-vdW-DF2, 0.33 (37%) in r²SCAN+rVV10, 0.18 (21%) in optB88-vdW and 0.27 (30%) in RPBE. These are too few for a pass.", "A lower arrangement may exist. A fragment that is no step's reactant has seldom had such a start.", "Of 161 random states and tops on covered faces, a search twice as long from another seed found one lower by over 0.1 eV for 29 (18%), by 1.12 eV at most, and only a higher one for 25. It found one for 1 of the 2 that had none.", "In 14 random cases with no spin in the narrower cells, VASP's r²SCAN+rVV10 gave the saddles' heights over their two ends within 0.008 eV of this program's on average (1.0% of their mean size), and 0.04 eV at worst."], "search": "The learned potential PET-MAD relaxed 56 starts, and then 32 changes to the lowest. The starts brought the free molecule down onto the layer or into a hole in it, or took its poses from the clean face, so a lower form may lie behind a barrier. Another learned potential relaxed the lowest again. DFT relaxed 4 of the proposed structures.", "reaction": "Si2Cl6(g) → Si2Cl6*", "its_energy_eV": {"covered": {"rev-vdW-DF2": -0.61, "r²SCAN+rVV10": -0.62, "optB88-vdW": -0.84, "RPBE": 0.36, "range": "1.20 eV, 198% of their mean size (0.23 eV without RPBE)", "signs": "differ, but only by RPBE's"}, "clean": {"rev-vdW-DF2": -0.54, "r²SCAN+rVV10": -0.58, "optB88-vdW": -0.71, "RPBE": 0.39}}, "rise_from_the_clean_face_eV": {"rev-vdW-DF2": -0.06, "r²SCAN+rVV10": -0.04, "optB88-vdW": -0.14, "RPBE": -0.03, "range": "0.11 eV, of values near zero (0.10 eV without RPBE)", "signs": "too near zero to tell"}, "in_rev-vdW-DF2": {"bonded": "it lies clear of the slab", "bonded_on_the_clean_face": "no bond to the slab", "bonds_to_the_slab_Å": "none, and the nearest contact is 3.70 Å", "own_bonds_Å": {"Cl1–Si2": 2.05, "Si2–Cl3": 2.05, "Si2–Cl4": 2.05, "Si2–Si5": 2.35, "Si5–Cl6": 2.05, "Si5–Cl7": 2.05, "Si5–Cl8": 2.05}, "bader_charge_e": -0.04, "bader_charges_e": {"Cl1": -0.72, "Si2": 2.15, "Cl3": -0.72, "Cl4": -0.72, "Si5": 2.14, "Cl6": -0.72, "Cl7": -0.72, "Cl8": -0.73}, "work_function_eV": {"the_layer_alone": 3.83, "with_it": 3.9}, "wavenumbers_cm-1": "9 13 24 27 30 38 48 64 65 116 118 123 164 167 197 198 225 327 430 559 563 569 578 588", "to_the_nearest_spectators_Å": ["Cl7–H(l) 2.86", "Cl8–H(l) 3.01", "Cl8–H(l) 3.02"], "structure_Å": "Cl1 0.00 0.00 6.65; Si2 1.19 1.16 5.45; Cl3 0.27 1.46 3.64; Cl4 1.50 2.96 6.38; Si5 3.25 0.08 5.13; Cl6 4.46 0.43 6.74; Cl7 2.94 -1.94 4.95; Cl8 4.14 0.78 3.42; H(l) 1.93 -2.50 2.34; H(l) 6.29 2.79 2.80; H(l) 6.04 -1.12 2.05"}, "notes": ["Some of the clean face's values are from a cell of another width."], "run_times": ["a search for a fragment's layers with the learned potential PET-MAD (200 atoms): 2,948 s on 16 vCPUs (AMD EPYC).", "anneals by molecular dynamics, and relaxations with a learned potential, and not DFT (168 atoms): 89 s on one shared H100.", "relaxations with a learned potential, and not DFT, 2 runs (168 to 176 atoms): 2 to 4 s each on one shared H100.", "rev-vdW-DF2 relaxation of a slab in our DFT code, 8 runs (168 to 176 atoms): 301 to 1,451 s each on 16 vCPUs (AMD EPYC, Intel Xeon).", "rev-vdW-DF2 single point on a slab in our DFT code, with a search for lower electronic states, 3 runs (168 to 176 atoms): 46 to 1,388 s each on 16 vCPUs (AMD EPYC, Intel Xeon).", "a search for a fragment's poses with the learned potential PET-MAD (128 atoms): 609 s on 16 vCPUs (AMD EPYC).", "a search for a fragment's poses among spectators with the learned potential PET-MAD (176 atoms): 901 s on 16 vCPUs (AMD EPYC).", "r²SCAN+rVV10 single point on a slab in our DFT code, with a search for lower electronic states, 2 runs (168 to 176 atoms): 475 to 717 s each on 16 vCPUs (AMD EPYC, Intel Xeon).", "optB88-vdW single point on a slab in our DFT code, with a search for lower electronic states, 2 runs (168 to 176 atoms): 131 to 397 s each on 16 vCPUs (AMD EPYC, Intel Xeon).", "RPBE single point on a slab in our DFT code, with a search for lower electronic states, 2 runs (168 to 176 atoms): 101 to 120 s each on 16 vCPUs (AMD EPYC).", "rev-vdW-DF2 force constants of an adsorbate by finite differences in our DFT code, 2 runs (176 atoms): 1,299 to 1,955 s each on 16 vCPUs (Intel Xeon)."]}